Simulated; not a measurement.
{"formula": "MoO3", "space_group": "P6_3/m", "property": "point defect", "of": {"defect": "Cl on O's site", "site": ["O", "6h", 0.0141, 0.2818, 0.25]}, "method": {"name": "HSE06 supercell at one k-point, with the atoms held where r²SCAN left them after a search in PBEsol, and corrected for its size", "program": "VASP 6.6.1, with our DFT code for the band gap and the permittivities, and pydefect 0.10.1 for the correction"}, "notes": ["Only the nearest neighbours are listed, so longer bonds may be left out.", "In such a compound of Mo, HSE06's gap may be too wide as well as too narrow, and the levels' depths err with it.", "The remaining notes are on the crystal's structure and ground state.", "In a wide-gap oxide of Ti, V, Nb, Ta, Mo or W, the gap in r²SCAN is typically 0 to 15% below the measured edge of absorption, by our tests."], "caution": "Some of these results are doubtful; see the notes after them.", "structure": {"cell": {"a": 10.745, "c": 3.692}, "sites": [["Mo", "6h", 0.1086, 0.461, 0.25], ["O", "6h", 0.0141, 0.2818, 0.25], ["O", "6h", 0.2153, 0.7155, 0.25], ["O", "6h", 0.5013, 0.422, 0.25]], "relaxed_in": "r²SCAN", "starting_structure": "a calculated one from the Open Quantum Materials Database"}, "values": {"host_band_gap_eV": 4.32, "stable_charges": [1, 0], "further_charges_may_be_stable": true, "transition_levels": [{"charges": "+1/0", "above_valence_band_eV": 2.68, "below_conduction_band_eV": 1.64}]}, "ground_state": {"method": "r²SCAN", "program": "our DFT code", "energy_above_hull_meV_per_atom": 45, "magnetic_order": "none"}, "notes_on_the_results": {"notes": ["Charges from +1 to −1 were calculated, in a supercell of 72 atoms whose images lie 10.7 Å apart. There, at one mean-value k-point, away from Γ, VASP relaxed eleven defect structures with PBEsol, and then, with r²SCAN, the best at each charge that the defect held. A relaxation stops, often at its first step in the second functional, once it is predicted to gain under 4 meV more in the first or 8 meV in the second, and that gain is counted. One that runs out of steps may have up to 50 meV left. The size correction (after Kumagai and Oba) uses a static permittivity of 7.7 to 15.1 by axis. Of three sites it is on the one that is lowest at a charge of +1, by 1.24 and 2.34 eV in PBEsol. Its other charges were started only there, and on another site its levels may differ.", "VASP then ran HSE06 on three of the defect's structures and on the perfect cell, with the atoms held. Those are the states that were stable in r²SCAN or might become so, and the hybrid hasn't tested any other charge. The valence-band top is the perfect cell's highest level, moved by r²SCAN's step from its k-point to the true top, and the gap of 4.3 eV is HSE06's by our DFT code.", "A charge of −1 isn't counted, since its last carriers may belong to the host, and stay near the defect only in so small a cell. But it may be a real state of the defect.", "As the Fermi level rises through the gap, the defect's charge seems to go from +1 to 0, then −1. (+1/0) lies 2.68 eV above the valence-band top and 1.64 eV below the conduction-band bottom. (0/−1) isn't settled, and came out 3.95 eV above the valence-band top and 0.37 eV below the conduction-band bottom.", "Counting from the valence-band top, the study from r²SCAN's energies, in the same gap, has (+1/0) at 2.80 eV.", "At a charge of +1, it has 1 Mo at 2.21 Å, where O had 1 Mo at 1.67 Å, and lies 0.4 Å off the site. At a charge of 0, with one unpaired electron and 66% of the atoms' spin on one Mo, it has 1 Mo at 2.30 Å, where O had 1 Mo at 1.67 Å, and lies 0.3 Å off the site. At a charge of −1, it has 1 Mo at 2.34 Å, where O had 1 Mo at 1.67 Å, and lies 0.3 Å off the site.", "At a charge of +1, HSE06 leaves a force of 0.9 eV/Å, net of any in the perfect cell, on an atom, so that state might gain up to some tenths of an eV by relaxing.", "At a charge of −1 the extra electrons spread widely from each of the search's usual starting structures that settled in PBEsol, whose conduction band lies too low. So three distorted starting structures were relaxed again at a k-point where that band lies 0.07 eV higher. None gave a settled structure with those electrons localised in the gap. A DX centre isn't ruled out.", "The remaining notes are on the crystal's structure and ground state.", "The crystal lies 45 meV per atom above another structure of this formula, one from the Materials Project in space group P2_1/c.", "Another structure of this formula, a measured one (COD 9014987) in space group Pnma, lies 17 meV per atom below the crystal."], "on_the_method": {"known_error": "Twenty donors' levels were 0.13 eV from measured ones on average, but the eight deeper than 0.1 eV were 0.3 off and the worst 1.2."}}, "run_times": {"this_property": ["Our DFT code, r²SCAN single point (24 atoms, 54 k-points): 16 s on 4 vCPUs (Intel Xeon).", "Our DFT code, HSE06 single point with band energies, 2 runs (24 atoms, 20 k-points): 56 s (bands at 1 k-point) and 1.8 min (bands at 2 k-points) on 16 vCPUs (Intel Xeon).", "Our DFT code, r²SCAN single point with band energies (24 atoms, 72 k-points, bands at 4 k-points): 12 s on 4 vCPUs (Intel Xeon).", "Our DFT code, r²SCAN DFPT Γ-point phonons, permittivity and Born charges with their ground state (24 atoms, 54 k-points, further k-points of its own for the field's response): 58 s on 16 vCPUs (AMD EPYC).", "pydefect, finite-size charge corrections, 13 runs: 2 to 3 s each on 4 vCPUs (Intel Xeon), summing to 32 s.", "Its runs, timed or not, include those on the perfect crystal, and the semilocal search for the defect's structures."]}}